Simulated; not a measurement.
{"material": "amorphous Si₅₀K₃₀Na₂₀ oxide", "nominal_atomic_percent": {"K": 13.33, "Na": 8.89, "O": 55.56, "Si": 22.22}, "how_its_cells_were_made": "The learned potential PET-MAD-S 1.6 cooled 6 melts of about 99 atoms (starting temperature 3600 to 4200 K) at 80 to 92 K/ps, with its pressure corrected to DFT's, to 45% of their starting temperature, and then to 300 K in a few ps. VASP, in r²SCAN+rVV10 without spin, then relaxed each glass's atoms and volume at 0 K. Springs kept the hot anions from pairing. So fast a quench leaves more disorder than a real glass has, and the composition may really crystallise or unmix.", "cell": "Number 5 of 6. One cell's values scatter about the glass's.", "atoms_in_the_cell": {"K": 13, "Na": 9, "O": 55, "Si": 22}, "structure": {"method": "A learned potential's quench, last relaxed in r²SCAN+rVV10 by our DFT code.", "cubic_cell_side_angstrom": 11.492, "positions_angstrom": {"K": [[1.89, 5.38, 8.62], [4.84, 0.08, 3.64], [4.9, 8.82, 5.69], [5.63, 3.0, 7.83], [3.61, 3.53, 4.94], [5.73, 7.29, 2.68], [6.64, 1.16, 0.68], [3.82, 8.85, 0.25], [8.14, 4.02, 0.88], [5.78, 10.28, 8.79], [1.35, 1.73, 3.36], [7.54, 0.3, 6.55], [0.36, 10.82, 5.41]], "Na": [[9.06, 11.06, 9.9], [10.28, 6.47, 6.76], [0.47, 7.13, 0.24], [7.03, 5.93, 6.63], [5.17, 6.86, 9.41], [0.34, 3.84, 11.07], [2.34, 2.15, 0.74], [9.0, 8.87, 5.74], [2.45, 5.41, 2.08]], "O": [[11.44, 0.09, 9.68], [2.16, 8.08, 4.56], [3.88, 2.28, 10.38], [4.49, 5.0, 2.8], [8.01, 2.44, 4.61], [7.92, 8.78, 10.23], [4.44, 4.72, 9.46], [10.92, 5.71, 10.22], [1.07, 6.02, 5.85], [5.2, 3.81, 0.48], [7.15, 10.94, 2.34], [6.77, 7.71, 8.02], [1.99, 7.58, 1.84], [9.59, 2.04, 2.5], [9.14, 1.08, 0.08], [8.94, 0.04, 4.28], [5.94, 7.43, 11.46], [9.75, 6.71, 2.82], [11.38, 1.37, 7.39], [10.76, 11.31, 1.88], [10.56, 1.86, 4.95], [7.02, 9.82, 4.81], [2.59, 4.36, 11.41], [8.58, 6.71, 5.3], [3.85, 2.37, 2.33], [9.59, 3.26, 7.06], [1.3, 9.34, 9.26], [11.3, 8.35, 5.91], [10.38, 2.62, 9.46], [0.59, 3.61, 6.16], [10.69, 8.69, 1.36], [7.85, 2.01, 8.69], [0.98, 10.14, 0.22], [3.82, 9.23, 2.93], [10.44, 4.98, 4.67], [9.29, 7.15, 8.65], [6.32, 3.11, 2.78], [2.69, 0.86, 5.41], [1.17, 9.85, 2.86], [1.4, 4.33, 3.72], [2.12, 7.85, 7.19], [3.84, 8.7, 8.99], [1.43, 2.28, 9.38], [6.2, 4.16, 5.39], [8.38, 6.31, 10.98], [8.6, 9.73, 7.93], [0.15, 2.02, 0.8], [9.11, 9.23, 3.39], [8.7, 4.59, 9.1], [2.58, 10.43, 7.26], [4.98, 11.35, 6.52], [8.07, 4.84, 3.49], [8.08, 8.09, 1.31], [3.43, 1.35, 7.95], [2.54, 0.05, 10.15]], "Si": [[2.36, 8.62, 3.0], [4.85, 3.61, 2.12], [7.89, 10.38, 3.61], [1.17, 10.64, 10.2], [10.87, 2.56, 6.37], [2.87, 1.5, 9.43], [9.01, 3.06, 8.61], [9.18, 5.86, 4.12], [7.48, 7.66, 11.35], [2.54, 9.08, 8.18], [10.28, 1.26, 1.16], [9.41, 5.94, 9.76], [1.21, 7.67, 5.81], [3.45, 0.25, 6.66], [0.15, 10.01, 1.63], [9.23, 1.59, 4.0], [7.05, 3.7, 4.14], [8.11, 8.37, 8.6], [4.03, 3.97, 10.8], [9.39, 8.18, 2.24], [0.01, 1.57, 9.0], [0.54, 4.76, 4.94]]}}, "density": {"method": "The volume that VASP's r²SCAN+rVV10 gave after the learned potential's quench.", "known_error": "It was 4% from the measured density (root mean square) in 45 oxide glasses and dense films.", "g_per_cm3": 2.42}, "thermal_conductivity": {"method": "Calculated by the harmonic theory of Allen and Feldman, in r²SCAN+rVV10 without spin, by our plane-wave PAW DFT code. That relaxed the cell's atoms again at its volume, to 0.003 eV/Å, and found its force constants by perturbation theory, at 500 eV and Γ. They were interpolated to 4×4×4 wavevectors, with the long-ranged forces of the Born charges. A mode's diffusivity sums its couplings to the others by the heat flux, and we gave that sum's delta function a Gaussian's standard deviation of 1.1 meV, which is four spacings of the lower half of the modes. The modes have Bose–Einstein statistics, and the structure is frozen at every temperature. Anharmonicity, the long free paths of sound waves, any electrons' heat and a film's interfaces are left out.", "known_error": "It usually reads low, and it failed its check on films. For about 55 bulk oxide glasses at room temperature, it gave a median 0.8 of the measured value, and 0.65 to 1.1 for eight in ten. About a quarter of those were measured as diffusivities, which we multiplied by our own heat capacities. For 19 oxide and nitride films the median was 0.8 too, but that range was 0.5 to 1.6, and it predicted the changes between one laboratory's films no better than assuming none. In–Zn and In–Ga–Zn oxides read 0.45 to 0.75, and no oxide of Hf or Zr could be checked. Other temperatures are nearly unchecked, and the cold values can be much lower still, as Si₃N₄'s was at 100 K.", "cautions": ["Some of these results are doubtful; see the notes after them."], "at_300_k_w_per_m_k": 0.673, "along_x_y_and_z_at_300_k_w_per_m_k": [0.572, 0.738, 0.708], "by_temperature_w_per_m_k": {"100 K": 0.412, "150 K": 0.522, "200 K": 0.591, "250 K": 0.638, "300 K": 0.673, "400 K": 0.72, "500 K": 0.749, "600 K": 0.769}, "notes_on_the_results": {"cautions": ["In this cell, some interpolated modes away from Γ are imaginary, and are left out."]}}, "dielectric_response": {"method": "Perturbation theory in r²SCAN+rVV10 by our DFT code, on a shifted 2×2×2 mesh, with the ions' part from the harmonic modes at Γ. One soft mode can dominate that part in a cell.", "known_error": "These weren't themselves checked against measurements. In 356 oxide cells both constants were a median 2% above those of a method in VASP, whose static constant erred by about 25% against measured oxides. That one was 1.6 to 1.8 times too high for five of nine films with much La or Zr, and only 0.4 to 0.6 of the four highest measured constants, those of Nb₂O₅, SrTa₂O₆, LaLuO₃ and a bismuth borate.", "electronic_dielectric_constant": 2.27, "static_dielectric_constant": 7.26, "mean_born_charges_e": {"K": 1.16, "Na": 1.04, "O": -1.63, "Si": 2.96}}, "run_times": ["r²SCAN+rVV10 relaxation, perturbation theory with a field and Allen–Feldman sums in our DFT code (99 atoms): 517 s on 16 vCPUs (AMD EPYC)."]}